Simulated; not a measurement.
{"formula": "KNpH2Br8", "space_group": "P-1", "property": "effective masses", "method": {"name": "r²SCAN+rVV10 without spin–orbit coupling or phonons, as the bare bands' conductivity masses, averaged over each edge's carriers at 300 K", "program": "The DFT code and BoltzTraP2 26.3.1"}, "notes": ["A carrier's mass is the harmonic mean over directions.", "The distance to the next band is the least at one k-point, among the states within 0.1 eV of the edge.", "A density-of-states mass is that of one band with both spins which would hold as many carriers.", "The moments are held in their order, which a real crystal may have lost at 300 K. Another order, even of nearly the same energy, can halve or double a heavy mass.", "Values are capped at 50 mₑ. A heavier mass is only rough, and the interpolation's noise can make it far too light.", "In reality an actinide's 5f bands are much changed by spin–orbit coupling and by correlation, which are left out, so the figures for any edge that is made of them are only a rough guide.", "The remaining notes are on the crystal's structure and ground state.", "A partly filled 5f shell has several states in r²SCAN, and a calculation can end in one that is up to 0.1 eV per atom above the lowest, with another gap and another ranking of the magnetic orders.", "The ground state's moments on neptunium are the spins alone, without the orbital moments that spin–orbit coupling brings. The real moments on neptunium, and their order, may be quite different, or they may vanish.", "r²SCAN puts the filled 5f levels of neptunium too high and the empty ones too low, so the real gap may be much wider than r²SCAN's, as it was by 1.5 to 2 eV in our tests of three dioxides.", "With spin–orbit coupling a gap in r²SCAN+rVV10 is usually too narrow, so it needn't be nearer the real one than the gap without.", "r²SCAN+rVV10 can choose the wrong magnetic order, or give one to a crystal that really has none."], "caution": "Some of these results are doubtful; see the notes after them.", "structure": {"cell": {"a": 6.666, "b": 7.026, "c": 9.163, "alpha": 113.66, "beta": 94.06, "gamma": 102.55}, "sites": [["K", "1a", 0, 0, 0], ["Np", "1b", 0, 0, 0.5], ["H", "2i", 0.4594, 0.536, 0.8018], ["Br", "2i", 0.0624, 0.7158, 0.2166], ["Br", "2i", 0.1442, 0.787, 0.651], ["Br", "2i", 0.3849, 0.2535, 0.5463], ["Br", "2i", 0.5077, 0.7322, 0.9509]], "relaxed_in": "r²SCAN+rVV10", "starting_structure": "a calculated one from the Alexandria database"}, "values": {"electron_mass_mₑ": 4.7, "electron_masses_by_direction_mₑ": {"along [011]": 1.7, "at 9° from the normal to the bc plane": 18, "at 18° from [01−1]": "over 50"}, "electron_density_of_states_mass_mₑ": 4.5, "effective_density_of_conduction_states_at_300_K_per_cm3": 2.4e+20, "distance_to_the_next_conduction_band_of_its_spin_eV": 0.01, "distance_to_the_conduction_bottom_of_the_other_spin_eV": 0.01, "hole_mass_mₑ": 46, "hole_masses_by_direction_mₑ": {"at 2° from [111]": 23, "at 16° from [1−1−1]": "over 50", "at 17° from [01−1]": "over 50"}, "hole_density_of_states_mass_mₑ": 10, "effective_density_of_valence_states_at_300_K_per_cm3": 8.3e+20, "distance_to_the_next_valence_band_of_its_spin_eV": 0.24, "distance_to_the_valence_top_of_the_other_spin_eV": 0.0}, "ground_state": {"method": "r²SCAN+rVV10", "program": "dft", "energy_above_hull_meV_per_atom": 41, "magnetic_order": "ferrimagnetic"}, "notes_on_the_results": {"notes": ["Electrons: 1.72 mₑ along [011], 17.6 at 9° from the normal to the bc plane and 240 at 18° from [01−1], with a harmonic mean of 4.68. Their density-of-states mass, that of one band with both spins which would hold as many carriers as all their valleys do, is 4.51 mₑ. At the edge's own wavevector, the next band of its spin lies 0.22 eV higher. Among the states within 0.1 eV of the edge, that vertical distance falls to about 0.01 eV. The other spin's edge lies about 0.01 eV higher.", "Holes: 23.3 mₑ at 2° from [111], 54 at 16° from [1−1−1] and 240 at 17° from [01−1], with a harmonic mean of 45.8. Their density-of-states mass, that of one band with both spins which would hold as many carriers as all their valleys do, is 10.3 mₑ. At the edge's own wavevector, the next band of its spin lies 0.32 eV lower. Among the states within 0.1 eV of the edge, that vertical distance falls to about 0.24 eV. The other spin's edge lies at about the same level.", "The gap of these bands, 0.87 eV, is well under HSE06's, 1.94, so their edges may be other states than the real ones, or have other shapes.", "The magnetic cell is twice as large as the crystal's primitive cell. That folds the bands, so the next band can be the same one, brought from another wavevector.", "The remaining notes are on the crystal's structure and ground state.", "Its opposed Np moments are equal, as in an antiferromagnet, and it counts as ferrimagnetic only because the cell that was calculated lacks the symmetry that relates their sites in the structure that is given.", "In its magnetic order, a distortion shifts atoms by up to 0.02 Å, which is averaged out in the structure that is given."], "on_the_method": {"known_error": "We have no test on magnets or on bands as narrow as its electrons' and holes', whose masses depend strongly on the functional, and whose real carriers often hop as small polarons."}}, "run_times": {"this_property": ["r²SCAN+rVV10 single point with band energies, 4 runs (24 atoms, 60 k-points, spin-polarised): from 6.0 min (bands at 50 k-points) to 17 min (bands at 230 k-points) on 16 vCPUs (Intel Xeon), summing to 43 min.", "BoltzTraP2, band interpolation and Boltzmann transport (24 atoms, 18 bands, 248 irreducible k-points): 6 s on 4 vCPUs (AMD EPYC).", "Together these used 11 vCPU-hours."]}}